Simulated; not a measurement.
{"material": "amorphous Zn₈₀Ga₂₀ oxide", "nominal_atomic_percent": {"Ga": 9.52, "O": 52.38, "Zn": 38.1}, "how_its_cells_were_made": "The learned potential PET-MAD-S 1.6 cooled 6 melts of about 104 atoms (starting temperature 2700 to 3100 K) at 60 to 200 K/ps, with its pressure corrected to DFT's, to 45% of their starting temperature, and then to 300 K in a few ps. VASP, in r²SCAN+rVV10 without spin, then relaxed each glass's atoms and volume at 0 K. Springs kept the hot anions from pairing. So fast a quench leaves more disorder than a real glass has, and the composition may really crystallise or unmix.", "cells": 6, "density": {"method": "The volume that VASP's r²SCAN+rVV10 gave after the learned potential's quench.", "known_error": "It was 4% from the measured density (root mean square) in 45 oxide glasses and dense films.", "g_per_cm3": 5.37}, "thermal_conductivity": {"method": "Calculated by the harmonic theory of Allen and Feldman, in r²SCAN+rVV10 without spin, by our plane-wave PAW DFT code. That relaxed each cell's atoms again at its volume, to 0.003 eV/Å, and found its force constants by perturbation theory, at 500 eV and Γ. They were interpolated to 4×4×4 wavevectors, with the long-ranged forces of the Born charges. A mode's diffusivity sums its couplings to the others by the heat flux, and we gave that sum's delta function a Gaussian's standard deviation of 0.88 to 0.91 meV, which is four spacings of the lower half of the modes. The modes have Bose–Einstein statistics, and the structure is frozen at every temperature. Anharmonicity, the long free paths of sound waves, any electrons' heat and a film's interfaces are left out.", "known_error": "It usually reads low, and it failed its check on films. For about 55 bulk oxide glasses at room temperature, it gave a median 0.8 of the measured value, and 0.65 to 1.1 for eight in ten. About a quarter of those were measured as diffusivities, which we multiplied by our own heat capacities. For 19 oxide and nitride films the median was 0.8 too, but that range was 0.5 to 1.6, and it predicted the changes between one laboratory's films no better than assuming none. In–Zn and In–Ga–Zn oxides read 0.45 to 0.75, and no oxide of Hf or Zr could be checked. Other temperatures are nearly unchecked, and the cold values can be much lower still, as Si₃N₄'s was at 100 K.", "numerical_tests": "In tests on three to fourteen oxide cells each, other k-points, a higher cutoff or HSE06 moved the value at 300 K by under 2%. Twice the atoms moved Al₂O₃'s by 2%, and SiO₂'s by −1 ± 8%. VASP's force constants, with our own sum, agreed within 3% in two cells.", "at_300_k_w_per_m_k": 0.759, "its_standard_error_over_the_cells": 0.02, "by_cell_at_300_k_w_per_m_k": {"1": 0.833, "2": 0.716, "3": 0.768, "4": 0.724, "5": 0.763, "6": 0.752}, "thermal_diffusivity_at_300_k_mm2_per_s": 0.285, "by_temperature_w_per_m_k": {"100 K": 0.474, "150 K": 0.594, "200 K": 0.672, "250 K": 0.724, "300 K": 0.759, "400 K": 0.802, "500 K": 0.825, "600 K": 0.839}}, "minimum_thermal_conductivity": {"method": "Cahill and Pohl's formula, for comparison, with the speeds of sound from Voigt's averages of VASP's r²SCAN+rVV10 elastic constants. For those a learned potential proposed how the ions follow a strain.", "known_error": "For about 75 oxides and nitrides, the value at 300 K was a median 1.0 times the measured one, and 0.7 to 1.6 for eight in ten. Such cells' Young's moduli average about a fifth under the measured ones, so the speeds are probably a tenth low.", "longitudinal_and_transverse_speeds_km_per_s": [5.13, 2.47], "at_300_k_w_per_m_k": 0.93, "at_high_temperature_w_per_m_k": 1.0}, "thermodynamics": {"method": "Our harmonic sums over the same r²SCAN+rVV10 modes of our DFT code, at constant volume.", "known_error": "They weren't checked against measurements. They leave out anharmonicity, expansion, the glass transition and the configurational entropy.", "heat_capacity_j_per_g_k": {"100 K": 0.236, "150 K": 0.332, "200 K": 0.404, "250 K": 0.457, "300 K": 0.495, "400 K": 0.542, "500 K": 0.569, "600 K": 0.584}, "vibrational_entropy_at_300_k_j_per_k_and_mole_of_atoms": 23.0, "zero_point_energy_mev_per_atom": 60.5}, "vibrations": {"method": "Our sums over the same harmonic r²SCAN+rVV10 modes and Allen–Feldman diffusivities of our DFT code, with the cells pooled. A participation ratio is 1 where all atoms share a mode's energy equally.", "known_error": "They weren't checked against measurements. In four cells of various glasses, VASP's wavenumbers agreed within about 5 cm⁻¹ (root mean square). So small a cell describes the lowest band poorly, and overstates a localised mode's participation ratio.", "columns": ["per cent of the modes", "their mean diffusivity in mm²/s", "per cent of the conductivity at 300 K", "their mean participation ratio at Γ", "per cent of the infrared intensity at Γ, by the Born charges of every cell"], "by_wavenumber_per_cm": {"0 to 50": [1.9, 0.815, 6.8, 0.17, 0.3], "50 to 100": [11.2, 0.424, 20.8, 0.34, 1.1], "100 to 150": [14.3, 0.39, 24.0, 0.37, 1.7], "150 to 200": [9.6, 0.355, 14.3, 0.4, 2.7], "200 to 250": [8.2, 0.281, 9.3, 0.39, 4.2], "250 to 300": [6.8, 0.177, 4.7, 0.34, 5.4], "300 to 350": [5.9, 0.134, 2.9, 0.25, 9.6], "350 to 400": [5.2, 0.146, 2.6, 0.19, 13.6], "400 to 450": [5.5, 0.162, 2.8, 0.18, 18.0], "450 to 500": [5.9, 0.185, 3.2, 0.2, 13.4], "500 to 550": [6.1, 0.181, 3.0, 0.2, 9.7], "550 to 600": [6.5, 0.17, 2.7, 0.19, 8.7], "600 to 650": [5.4, 0.142, 1.7, 0.16, 4.7], "650 to 700": [4.3, 0.108, 0.9, 0.1, 4.0], "700 to 750": [2.3, 0.056, 0.2, 0.05, 2.0], "750 to 800": [0.6, 0.01, 0.0, 0.02, 0.6], "850 to 900": [0.1, 0.01, 0.0, 0.01, 0.1]}}, "dielectric_response": {"method": "Perturbation theory in r²SCAN+rVV10 by our DFT code, on a shifted 2×2×2 mesh, with the ions' part from the harmonic modes at Γ. One soft mode can dominate that part in a cell, so these are medians over every cell.", "known_error": "These weren't themselves checked against measurements. In 356 oxide cells both constants were a median 2% above those of a method in VASP, whose static constant erred by about 25% against measured oxides. That one was 1.6 to 1.8 times too high for five of nine films with much La or Zr, and only 0.4 to 0.6 of the four highest measured constants, those of Nb₂O₅, SrTa₂O₆, LaLuO₃ and a bismuth borate.", "electronic_dielectric_constant": 4.05, "static_dielectric_constant": 12.1, "mean_born_charges_e": {"Ga": 2.81, "O": -2.01, "Zn": 2.08}}, "notes_on_the_results": {"remarks": ["1 of the 6 melts showed Bragg peaks at first, and ended amorphous only when cooled again, faster."]}, "run_times": ["r²SCAN+rVV10 relaxation, perturbation theory with a field and Allen–Feldman sums in our DFT code, 6 runs (103 to 105 atoms): 664 to 778 s each on 16 vCPUs (AMD EPYC)."]}